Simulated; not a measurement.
{"formula": "Rb3Mg2H7", "space_group": "I4/mmm", "property": "spin–orbit splittings at the band edges", "method": {"name": "r²SCAN with spin–orbit coupling", "program": "dft", "known_error": "In our tests on 11 semiconductors with no atom heavier than tellurium, r²SCAN's split-off energies were typically 5% under the measured ones (in Carrier and Wei, arXiv:cond-mat/0403409), while its gaps are usually too narrow, and its spin splittings have had only one test against measurement (Sakano et al., arXiv:1205.3005)."}, "notes": ["The bands, and so the gap, were made self-consistent with spin–orbit coupling, with no atom moved.", "The crystal has an inversion, which with time reversal keeps every level twofold, so no band's spins are split.", "Coordinates of k are in the reciprocal axes of the conventional cell.", "The remaining notes are on the crystal's structure and ground state.", "The gap in r²SCAN is typically 20 to 30% too narrow, by our tests."], "values": {"r²SCAN_gap_without_the_coupling_eV": 3.85, "r²SCAN_gap_with_the_coupling_eV": 3.85, "valence_top_at": "zone-boundary point k = (0, 0, 1)", "conduction_bottom_at": "zone-boundary point k = (0.5, 0.5, 0.5)", "valence_spin_splitting_meV": 0, "valence_spin_splitting_coefficient_α_eV_Å": 0, "conduction_spin_splitting_meV": 0, "conduction_spin_splitting_coefficient_α_eV_Å": 0}, "structure": {"cell": {"a": 4.126, "c": 22.327}, "sites": [["Rb", "2a", 0, 0, 0], ["Rb", "4e", 0, 0, 0.183], ["Mg", "4e", 0, 0, 0.4082], ["H", "2b", 0, 0, 0.5], ["H", "4e", 0, 0, 0.3195], ["H", "8g", 0, 0.5, 0.0917]], "relaxed_in": "r²SCAN", "starting_structure": "a calculated one, made by putting other elements into a structure from the Materials Project or the Crystallography Open Database and relaxing it with the learned potential PET-OMat"}, "ground_state": {"method": "r²SCAN", "program": "dft", "energy_above_hull_meV_per_atom": 4, "magnetic_order": "none"}, "notes_on_the_results": {"notes": ["Without the coupling, neither edge is a threefold level that lies clear of the other bands, so no split-off energy is given."]}, "run_times": {"this_property": ["r²SCAN+SOC single point with band energies (12 atoms, 49 k-points, with a search for the band edges over many further k-points): 6 s on 16 vCPUs (AMD EPYC)."]}}